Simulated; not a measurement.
{"formula": "NaZnPO4", "space_group": "P2_1/c", "property": "infrared spectrum", "method": {"name": "r²SCAN, from the harmonic vibrations at Γ and the Born charges", "program": "dft", "known_error": "In our tests of r²SCAN on 200 measured infrared and Raman lines of 41 crystals, half of the frequencies were within 1.6% and nine in ten within 7%, soft ones worst, but no intensity was compared with a measurement."}, "notes": ["By symmetry, the optical modes are 21Ag + 21Bg, seen in Raman spectra alone; and 20Au + 19Bu, seen in infrared spectra alone.", "Only a few kinds of bond are examined in naming a mode's motion, so it may also stretch others.", "The lines are at their harmonic, transverse frequencies. Stability away from Γ wasn't calculated. Intensities are areas, averaged over directions and for a mole of the formula as it's written. A relative one has the largest as 100, and is null where symmetry forbids the line. Brackets give the direction of the field that is absorbed. Only the main shares of the kinetic energy are given.", "The remaining notes are on the crystal's structure and ground state.", "The gap in r²SCAN is typically 20 to 30% too narrow, by our tests."], "structure": {"cell": {"a": 5.201, "b": 9.957, "c": 8.991, "beta": 124.95}, "sites": [["Na", "4e", 0.2007, 0.1164, 0.4841], ["Zn", "4e", 0.3019, 0.6699, 0.5068], ["P", "4e", 0.4202, 0.0983, 0.2195], ["O", "4e", 0.1126, 0.1265, 0.202], ["O", "4e", 0.3055, 0.6441, 0.087], ["O", "4e", 0.4164, 0.1745, 0.0701], ["O", "4e", 0.4724, 0.553, 0.714]], "relaxed_in": "r²SCAN", "starting_structure": "a calculated one from the Materials Project"}, "values": {"infrared_active_lines": 39, "strongest_line_cm-1": 1043, "its_intensity_km_per_mol": 874, "total_intensity_km_per_mol": 3566, "highest_polar_longitudinal_frequency_cm-1": 1161, "lines": [{"frequency_cm-1": 67, "symmetry": "Ag", "relative_intensity": null, "raman_active": true, "kinetic_energy": "Zn 44%, O 35%"}, {"frequency_cm-1": 73, "symmetry": "Ag", "relative_intensity": null, "raman_active": true, "kinetic_energy": "O 79%", "motion": "turns PO₄ groups"}, {"frequency_cm-1": 76, "symmetry": "Au (∥ b)", "relative_intensity": 0, "raman_active": false, "kinetic_energy": "O 42%, Zn 35%, P 18%"}, {"frequency_cm-1": 78, "symmetry": "Bg", "relative_intensity": null, "raman_active": true, "kinetic_energy": "O 44%, Zn 35%"}, {"frequency_cm-1": 85, "symmetry": "Ag", "relative_intensity": null, "raman_active": true, "kinetic_energy": "Zn 53%, O 32%"}, {"frequency_cm-1": 89, "symmetry": "Au (∥ b)", "relative_intensity": 0, "raman_active": false, "kinetic_energy": "Zn 37%, O 31%, Na 22%"}, {"frequency_cm-1": 98, "symmetry": "Bg", "relative_intensity": null, "raman_active": true, "kinetic_energy": "O 75%, Zn 18%", "motion": "turns PO₄ groups"}, {"frequency_cm-1": 116, "symmetry": "Bu (⊥ b)", "relative_intensity": 2, "raman_active": false, "kinetic_energy": "O 70%", "motion": "turns PO₄ groups"}, {"frequency_cm-1": 117, "symmetry": "Ag", "relative_intensity": null, "raman_active": true, "kinetic_energy": "O 53%, P 19%", "motion": "shifts PO₄ groups"}, {"frequency_cm-1": 120, "symmetry": "Bg", "relative_intensity": null, "raman_active": true, "kinetic_energy": "O 42%, Zn 39%"}, {"frequency_cm-1": 125, "symmetry": "Au (∥ b)", "relative_intensity": 0, "raman_active": false, "kinetic_energy": "O 81%", "motion": "turns PO₄ groups"}, {"frequency_cm-1": 131, "symmetry": "Ag", "relative_intensity": null, "raman_active": true, "kinetic_energy": "Zn 37%, O 31%, Na 17%"}, {"frequency_cm-1": 135, "symmetry": "Au (∥ b)", "relative_intensity": 2, "raman_active": false, "kinetic_energy": "O 70%, Zn 17%", "motion": "turns PO₄ groups"}, {"frequency_cm-1": 139, "symmetry": "Bg", "relative_intensity": null, "raman_active": true, "kinetic_energy": "O 44%, Na 23%, Zn 18%"}, {"frequency_cm-1": 142, "symmetry": "Bg", "relative_intensity": null, "raman_active": true, "kinetic_energy": "O 65%, P 17%, Zn 17%"}, {"frequency_cm-1": 145, "symmetry": "Bu (⊥ b)", "relative_intensity": 0, "raman_active": false, "kinetic_energy": "Zn 39%, Na 39%, O 16%"}, {"frequency_cm-1": 150, "symmetry": "Au (∥ b)", "relative_intensity": 2, "raman_active": false, "kinetic_energy": "Na 47%, O 26%, Zn 25%"}, {"frequency_cm-1": 152, "symmetry": "Bu (⊥ b)", "relative_intensity": 3, "raman_active": false, "kinetic_energy": "O 79%", "motion": "turns PO₄ groups"}, {"frequency_cm-1": 157, "symmetry": "Ag", "relative_intensity": null, "raman_active": true, "kinetic_energy": "O 58%, Zn 32%"}, {"frequency_cm-1": 161, "symmetry": "Au (∥ b)", "relative_intensity": 0, "raman_active": false, "kinetic_energy": "Na 59%, Zn 29%"}, {"frequency_cm-1": 170, "symmetry": "Bu (⊥ b)", "relative_intensity": 3, "raman_active": false, "kinetic_energy": "Na 50%, O 27%"}, {"frequency_cm-1": 171, "symmetry": "Bg", "relative_intensity": null, "raman_active": true, "kinetic_energy": "Na 82%"}, {"frequency_cm-1": 186, "symmetry": "Bu (⊥ b)", "relative_intensity": 0, "raman_active": false, "kinetic_energy": "Na 48%, Zn 30%, O 17%"}, {"frequency_cm-1": 191, "symmetry": "Ag", "relative_intensity": null, "raman_active": true, "kinetic_energy": "Na 77%"}, {"frequency_cm-1": 192, "symmetry": "Bg", "relative_intensity": null, "raman_active": true, "kinetic_energy": "Zn 69%, Na 22%"}, {"frequency_cm-1": 215, "symmetry": "Bu (⊥ b)", "relative_intensity": 4, "raman_active": false, "kinetic_energy": "Na 40%, Zn 39%, O 19%"}, {"frequency_cm-1": 216, "symmetry": "Bg", "relative_intensity": null, "raman_active": true, "kinetic_energy": "Na 70%, Zn 18%"}, {"frequency_cm-1": 217, "symmetry": "Au (∥ b)", "relative_intensity": 12, "raman_active": false, "kinetic_energy": "Na 41%, O 31%, Zn 22%"}, {"frequency_cm-1": 219, "symmetry": "Ag", "relative_intensity": null, "raman_active": true, "kinetic_energy": "Na 76%"}, {"frequency_cm-1": 225, "symmetry": "Ag", "relative_intensity": null, "raman_active": true, "kinetic_energy": "Na 48%, Zn 31%, O 18%"}, {"frequency_cm-1": 243, "symmetry": "Bg", "relative_intensity": null, "raman_active": true, "kinetic_energy": "Na 46%, O 29%, Zn 19%"}, {"frequency_cm-1": 246, "symmetry": "Bu (⊥ b)", "relative_intensity": 10, "raman_active": false, "kinetic_energy": "Na 49%, Zn 30%, O 18%"}, {"frequency_cm-1": 259, "symmetry": "Au (∥ b)", "relative_intensity": 2, "raman_active": false, "kinetic_energy": "Na 73%, Zn 18%"}, {"frequency_cm-1": 275, "symmetry": "Ag", "relative_intensity": null, "raman_active": true, "kinetic_energy": "O 40%, Na 23%, Zn 22%"}, {"frequency_cm-1": 277, "symmetry": "Au (∥ b)", "relative_intensity": 2, "raman_active": false, "kinetic_energy": "O 41%, Zn 32%"}, {"frequency_cm-1": 280, "symmetry": "Bu (⊥ b)", "relative_intensity": 11, "raman_active": false, "kinetic_energy": "O 44%, Na 27%, P 17%"}, {"frequency_cm-1": 284, "symmetry": "Bg", "relative_intensity": null, "raman_active": true, "kinetic_energy": "O 40%, Na 23%, Zn 20%"}, {"frequency_cm-1": 333, "symmetry": "Ag", "relative_intensity": null, "raman_active": true, "kinetic_energy": "O 68%, P 16%"}, {"frequency_cm-1": 334, "symmetry": "Bg", "relative_intensity": null, "raman_active": true, "kinetic_energy": "O 71%, P 19%"}, {"frequency_cm-1": 341, "symmetry": "Bu (⊥ b)", "relative_intensity": 12, "raman_active": false, "kinetic_energy": "O 64%, Zn 22%"}, {"frequency_cm-1": 344, "symmetry": "Au (∥ b)", "relative_intensity": 0, "raman_active": false, "kinetic_energy": "O 62%, Zn 22%"}, {"frequency_cm-1": 361, "symmetry": "Bu (⊥ b)", "relative_intensity": 2, "raman_active": false, "kinetic_energy": "O 93%", "motion": "bends PO₄ groups"}, {"frequency_cm-1": 366, "symmetry": "Ag", "relative_intensity": null, "raman_active": true, "kinetic_energy": "O 92%", "motion": "bends PO₄ groups"}, {"frequency_cm-1": 366, "symmetry": "Bg", "relative_intensity": null, "raman_active": true, "kinetic_energy": "O 94%", "motion": "bends PO₄ groups"}, {"frequency_cm-1": 368, "symmetry": "Au (∥ b)", "relative_intensity": 2, "raman_active": false, "kinetic_energy": "O 91%", "motion": "bends PO₄ groups"}, {"frequency_cm-1": 391, "symmetry": "Au (∥ b)", "relative_intensity": 8, "raman_active": false, "kinetic_energy": "O 84%", "motion": "stretches Zn–O"}, {"frequency_cm-1": 393, "symmetry": "Ag", "relative_intensity": null, "raman_active": true, "kinetic_energy": "O 80%, Zn 15%", "motion": "stretches Zn–O"}, {"frequency_cm-1": 398, "symmetry": "Bu (⊥ b)", "relative_intensity": 2, "raman_active": false, "kinetic_energy": "O 90%", "motion": "turns PO₄ groups"}, {"frequency_cm-1": 406, "symmetry": "Bg", "relative_intensity": null, "raman_active": true, "kinetic_energy": "O 73%, Zn 16%", "motion": "stretches Zn–O"}, {"frequency_cm-1": 508, "symmetry": "Bu (⊥ b)", "relative_intensity": 6, "raman_active": false, "kinetic_energy": "O 92%", "motion": "bends PO₄ groups"}, {"frequency_cm-1": 515, "symmetry": "Au (∥ b)", "relative_intensity": 0, "raman_active": false, "kinetic_energy": "O 88%", "motion": "bends PO₄ groups"}, {"frequency_cm-1": 516, "symmetry": "Bg", "relative_intensity": null, "raman_active": true, "kinetic_energy": "O 93%", "motion": "bends PO₄ groups"}, {"frequency_cm-1": 516, "symmetry": "Ag", "relative_intensity": null, "raman_active": true, "kinetic_energy": "O 87%", "motion": "bends PO₄ groups"}, {"frequency_cm-1": 522, "symmetry": "Bu (⊥ b)", "relative_intensity": 3, "raman_active": false, "kinetic_energy": "O 75%, P 24%", "motion": "bends PO₄ groups"}, {"frequency_cm-1": 524, "symmetry": "Au (∥ b)", "relative_intensity": 5, "raman_active": false, "kinetic_energy": "O 74%, P 24%", "motion": "bends PO₄ groups"}, {"frequency_cm-1": 533, "symmetry": "Ag", "relative_intensity": null, "raman_active": true, "kinetic_energy": "O 78%, P 19%", "motion": "bends PO₄ groups"}, {"frequency_cm-1": 535, "symmetry": "Bg", "relative_intensity": null, "raman_active": true, "kinetic_energy": "O 76%, P 22%", "motion": "bends PO₄ groups"}, {"frequency_cm-1": 597, "symmetry": "Bu (⊥ b)", "relative_intensity": 11, "raman_active": false, "kinetic_energy": "O 74%, P 24%", "motion": "bends PO₄ groups"}, {"frequency_cm-1": 598, "symmetry": "Au (∥ b)", "relative_intensity": 2, "raman_active": false, "kinetic_energy": "O 75%, P 22%", "motion": "bends PO₄ groups"}, {"frequency_cm-1": 602, "symmetry": "Ag", "relative_intensity": null, "raman_active": true, "kinetic_energy": "O 74%, P 24%", "motion": "bends PO₄ groups"}, {"frequency_cm-1": 606, "symmetry": "Bg", "relative_intensity": null, "raman_active": true, "kinetic_energy": "O 77%, P 20%", "motion": "bends PO₄ groups"}, {"frequency_cm-1": 636, "symmetry": "Au (∥ b)", "relative_intensity": 6, "raman_active": false, "kinetic_energy": "O 75%, P 23%", "motion": "bends PO₄ groups"}, {"frequency_cm-1": 643, "symmetry": "Bu (⊥ b)", "relative_intensity": 11, "raman_active": false, "kinetic_energy": "O 77%, P 21%", "motion": "bends PO₄ groups"}, {"frequency_cm-1": 647, "symmetry": "Ag", "relative_intensity": null, "raman_active": true, "kinetic_energy": "O 77%, P 21%", "motion": "bends PO₄ groups"}, {"frequency_cm-1": 661, "symmetry": "Bg", "relative_intensity": null, "raman_active": true, "kinetic_energy": "O 79%, P 17%", "motion": "bends PO₄ groups"}, {"frequency_cm-1": 958, "symmetry": "Bu (⊥ b)", "relative_intensity": 21, "raman_active": false, "kinetic_energy": "O 86%", "motion": "stretches P–O"}, {"frequency_cm-1": 959, "symmetry": "Ag", "relative_intensity": null, "raman_active": true, "kinetic_energy": "O 84%, P 16%", "motion": "stretches P–O"}, {"frequency_cm-1": 959, "symmetry": "Au (∥ b)", "relative_intensity": 8, "raman_active": false, "kinetic_energy": "O 92%", "motion": "stretches P–O"}, {"frequency_cm-1": 960, "symmetry": "Bg", "relative_intensity": null, "raman_active": true, "kinetic_energy": "O 94%", "motion": "stretches P–O"}, {"frequency_cm-1": 999, "symmetry": "Ag", "relative_intensity": null, "raman_active": true, "kinetic_energy": "O 72%, P 28%", "motion": "stretches P–O"}, {"frequency_cm-1": 1000, "symmetry": "Bu (⊥ b)", "relative_intensity": 70, "raman_active": false, "kinetic_energy": "O 72%, P 28%", "motion": "stretches P–O antisymmetrically"}, {"frequency_cm-1": 1008, "symmetry": "Au (∥ b)", "relative_intensity": 45, "raman_active": false, "kinetic_energy": "O 66%, P 34%", "motion": "stretches P–O antisymmetrically"}, {"frequency_cm-1": 1035, "symmetry": "Bg", "relative_intensity": null, "raman_active": true, "kinetic_energy": "O 61%, P 39%", "motion": "stretches P–O antisymmetrically"}, {"frequency_cm-1": 1039, "symmetry": "Ag", "relative_intensity": null, "raman_active": true, "kinetic_energy": "O 60%, P 40%", "motion": "stretches P–O antisymmetrically"}, {"frequency_cm-1": 1043, "symmetry": "Bu (⊥ b)", "relative_intensity": 100, "raman_active": false, "kinetic_energy": "O 60%, P 40%", "motion": "stretches P–O antisymmetrically"}, {"frequency_cm-1": 1050, "symmetry": "Au (∥ b)", "relative_intensity": 5, "raman_active": false, "kinetic_energy": "O 59%, P 41%", "motion": "stretches P–O antisymmetrically"}, {"frequency_cm-1": 1054, "symmetry": "Ag", "relative_intensity": null, "raman_active": true, "kinetic_energy": "O 60%, P 40%", "motion": "stretches P–O antisymmetrically"}, {"frequency_cm-1": 1055, "symmetry": "Bg", "relative_intensity": null, "raman_active": true, "kinetic_energy": "O 60%, P 40%", "motion": "stretches P–O antisymmetrically"}, {"frequency_cm-1": 1089, "symmetry": "Bg", "relative_intensity": null, "raman_active": true, "kinetic_energy": "O 60%, P 40%", "motion": "stretches P–O antisymmetrically"}, {"frequency_cm-1": 1108, "symmetry": "Au (∥ b)", "relative_intensity": 37, "raman_active": false, "kinetic_energy": "O 61%, P 39%", "motion": "stretches P–O antisymmetrically"}, {"frequency_cm-1": 1150, "symmetry": "Bu (⊥ b)", "relative_intensity": 1, "raman_active": false, "kinetic_energy": "O 59%, P 41%", "motion": "stretches P–O antisymmetrically"}]}, "ground_state": {"method": "r²SCAN", "program": "dft", "energy_above_hull_meV_per_atom": 0, "magnetic_order": "none"}, "notes_on_the_results": {"notes": ["The Born charges, as means over directions and each element's atoms, are 1.08 for Na, 2.07 for Zn, 3.27 for P and −1.60 for O. A line's dipole needn't follow from the mean Born charges, since their principal values run from −2.56 to −0.98 for O."]}, "run_times": {"this_property": ["r²SCAN DFPT Γ-point phonons, permittivity and Born charges with their ground state (28 atoms, 24 k-points, further k-points of its own for the field's response): 45 s on 16 vCPUs (AMD EPYC)."]}}